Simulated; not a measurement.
{"formula": "HgZn2S3", "space_group": "Fdd2", "property": "second-order optical susceptibility", "method": {"name": "r²SCAN perturbation theory to third order, for the electrons at low frequency with the ions held", "program": "The DFT code, with our own scripts for the figures over directions", "known_error": "In our tests on CdTe, ZnGeP₂, GaAs and ZnO, whose gaps in r²SCAN are under 1.5 eV, the largest entries were 1.2, 1.2, 1.35 and 3.2 times those measured with infrared light (ZnO's by Zu et al., arXiv:2304.14532), and a smaller entry was far rougher."}, "notes": ["The response has local fields but no excitons, and keeps r²SCAN's own gap, which is about 1.5 eV on its k-mesh, though a mesh can miss the band edges.", "d is half of χ⁽²⁾, in Voigt's notation with x, y and z along a, b and c. Symmetry, and Kleinman's at low frequency, gives the entries that aren't listed, and all change sign in the inverted crystal.", "A powder's d is Kurtz and Perry's root mean square over orientations, which ignores phase matching. The largest d is a size, without its sign.", "A direction in square brackets is a lattice vector's.", "The tests that give the known error had no compound of Hg.", "The values leave out spin–orbit coupling.", "The remaining notes are on the crystal's structure and ground state.", "The gap in r²SCAN is typically 20 to 30% too narrow, by our tests."], "structure": {"cell": {"a": 7.88, "b": 23.652, "c": 11.056}, "sites": [["Hg", "16b", 0.0033, 0.1707, 0], ["Zn", "8a", 0, 0, 0.4993], ["Zn", "8a", 0, 0, 0.9994], ["Zn", "16b", 0.0003, 0.165, 0.4996], ["S", "16b", 0.0012, 0.2584, 0.1338], ["S", "16b", 0.0161, 0.4207, 0.6224], ["S", "16b", 0.0174, 0.0824, 0.617]], "relaxed_in": "r²SCAN", "starting_structure": "a calculated one from the Alexandria database"}, "values": {"powder_d_pm_per_V": 22.0, "largest_d_with_pump_and_harmonic_polarised_alike_pm_per_V": 30.3, "light_polarised_for_that_d": "along [201]", "d_pm_per_V": {"d31": -26.3, "d32": 25.8, "d33": 0.14}, "refractive_indices_for_light_polarised": {"along a": 2.543, "along b": 2.53, "along c": 2.514}, "miller_ratio_pm_per_V": 0.14}, "ground_state": {"method": "r²SCAN", "program": "dft", "energy_above_hull_meV_per_atom": 21, "magnetic_order": "none"}, "notes_on_the_results": {"notes": ["Miller's ratio is the powder's d over the cube of the mean linear susceptibility. The run bounds its own numerical error at 0.04 pm/V in an entry of d."]}, "run_times": {"this_property": ["r²SCAN DFPT Raman tensors and χ⁽²⁾ with their ground state (24 atoms, 4×4×4 k-mesh, 7×7×7 k-mesh for the density and further k-points of its own for the field's response): 14 min on 16 vCPUs (AMD EPYC)."]}}